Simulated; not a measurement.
{"property": "migration barrier of a dopant or an impurity", "host": "GeO2", "host_structure": "α-quartz", "guest": "Sn", "defect": "interstitial Sn", "charge": 4, "unpaired_electrons": 0, "choice_of_charge": "A rough first look in r²SCAN tried the charges +4, +2 and 0. This one was taken as the lowest of those over part of the gap. It needn't be the stable one at a given Fermi level.", "definition": "The highest point of the lowest path that was found on which the guest can travel without end in at least one direction, counted from the defect's lowest form (a form is a relaxed local minimum), at a fixed charge and spin. As for diffusion in equilibrium, the path needn't pass through that form, though a guest that starts there has to get out of it first. The guest may take a host atom's site while that atom stays beside it (within 3.3 Å for the lowest form, unless the path has a lower one, and about 4.7 Å on the way, or 0.3 Å more in the larger cell). It leaves out the energy to form the defect, and any trapping at others.", "method": "Plane-wave PAW DFT in our DFT code, on the host's r²SCAN lattice, with the supercell fixed and all atoms free. Forms were relaxed from many starts and joined by climbing-image elastic bands, in r²SCAN at 420 eV, in 72 sites with one mean-value k-point. The search then went on from its low forms and hops in 243 sites with the Γ point. In all it took 258 relaxations and 219 bands in r²SCAN. r²SCAN's barrier is from single points on the deciding structures, at 520 eV with one mean-value k-point. HSE06's adds to each of those the change from r²SCAN to HSE06 in the 72-site cell, where both relaxed the forms and the bands. HSE06 had no search of its own. The barrier has no spin polarisation. Single points at 420 eV, with the searches' k-points, then tested the lowest form and the highest saddle against r²SCAN's triplet and, if that lay under 2.5 eV above, against a start with opposite spins. Warnings about magnetism can come from those. A charged cell has a uniform background, and no correction, which would nearly cancel in a barrier. There is no zero-point, thermal, spin–orbit or added dispersion term.", "known_errors": "Against measured barriers of interstitials, r²SCAN missed 13 in covalent semiconductors, mostly silicon, by 0.11 eV on average (at worst 0.75 too low); 5 of H, Li and He in TiO₂, SnO₂ and In₂O₃ by 0.42 eV on average (at worst 1.15 too low); and 10 loosely measured ones, most in nitrides, by 0.43 eV on average (at worst 1.15 too low). HSE06 did about as well. None was of a halogen or in HfO₂, ZrO₂ or Al₂O₃, and a measured barrier can include trapping or be along a harder direction. The search can miss a lower form or path. A second one, with other random starts and twice the effort, moved 3 of 97 barriers by over 0.1 eV. VASP, on the same structures, came within 0.02 eV of 18 r²SCAN barriers of closed-shell defects in hosts with a gap, on average, and 0.11 at worst.", "doubts": ["Some of these results are doubtful; see the notes after them."], "migration_barrier_eV": {"r2SCAN": 0.77, "HSE06": 0.79}, "r2SCAN_barrier_is_for_travel": "along [0 0 1]", "directions": {"about": "These are r²SCAN's as relaxed, and those by extent count from form A. Directions and planes are in the conventional cell, and stand for their equivalents, which together may span more dimensions than one path does. All but the lowest had a lighter search, and so are upper bounds.", "r2SCAN_barriers_by_extent_of_travel_eV": {"along [0 0 1]": 0.76, "in all three dimensions": 1.55}}, "path": {"about": "Structures and energies here are r²SCAN's as relaxed, before the final single points, and energies count from form A. A letter stands for all of a form's copies by symmetry, and a hop may be taken either way. Up to five of the lowest forms are listed, with those on the path. Other atoms than those named may lie well off their sites.", "forms": {"A": {"r2SCAN_energy_eV": 0.0, "is": "Sn between the sites. Nearest to the guest are 5 O at 1.93 to 2.26 Å."}, "B": {"r2SCAN_energy_eV": 0.16, "is": "Sn between the sites. Nearest to the guest are 5 O at 1.96 to 2.11 Å."}, "C": {"r2SCAN_energy_eV": 0.16, "is": "Sn between the sites. Nearest to the guest are 6 O at 1.98 to 2.26 Å."}, "D": {"r2SCAN_energy_eV": 0.25, "is": "Sn between the sites. Nearest to the guest are 1 O at 1.90 Å and 5 O at 2.12 to 2.26 Å."}, "E": {"r2SCAN_energy_eV": 0.28, "is": "Sn between the sites. Nearest to the guest are 1 O at 1.90 Å and 5 O at 2.11 to 2.37 Å."}, "F": {"r2SCAN_energy_eV": 0.4, "is": "Sn between the sites. Nearest to the guest are 6 O at 2.06 to 2.16 Å."}, "G": {"r2SCAN_energy_eV": 0.43, "is": "Sn between the sites, with a displaced Ge atom 3.9 Å from it. Nearest to the guest are 3 O at 1.92 to 1.98 Å and 1 O at 2.19 Å."}}, "hops": [{"hop": 1, "between": ["B", "A"], "largest_moves": "Ge by 1.1 Å", "r2SCAN_energies_along_it_eV": [0.16, 0.2, 0.35, 0.08, 0.0]}, {"hop": 2, "between": ["C", "B"], "largest_moves": "O by 0.7 Å", "r2SCAN_energies_along_it_eV": [0.16, 0.18, 0.21, 0.18, 0.16]}, {"hop": 3, "between": ["F", "C"], "largest_moves": "Ge by 1.2 Å", "r2SCAN_energies_along_it_eV": [0.4, 0.46, 0.67, 0.23, 0.16]}, {"hop": 4, "between": ["G", "A"], "largest_moves": "Ge by 1.7 Å", "r2SCAN_energies_along_it_eV": [0.43, 0.76, 0.55, 0.41, 0.1, 0.0], "is_the_highest": true}, {"hop": 5, "between": ["G", "G"], "largest_moves": "Sn by 2.2 Å, Ge by 1.4 Å and Ge by 1.4 Å", "r2SCAN_energies_along_it_eV": [0.43, 0.45, 0.7, 0.76, 0.69, 0.45, 0.43]}], "a_sequence_of_hops_that_repeats": [1, 2, 3, 3, 2, 1, 4, 5, 4], "at_the_highest_saddle": "Nearest to the guest are 3 O at 1.93 to 1.97 Å and 1 O at 2.18 Å."}, "r2SCAN_as_relaxed_by_sites_in_the_supercell_eV": {"72": 0.77, "243": 0.77, "72, for the larger cell's form and saddle": 1.11}, "structures": {"about": "The cells are the host's r²SCAN ones. The atoms are those within 4.5 Å of the guest, in Å from it, as r²SCAN relaxed them. The saddle needn't lie beside the lowest form.", "space_group": "P3_121 (152)", "conventional_cell_ang": [[4.986, 0.0, 0.0], [-2.493, 4.318, 0.0], [0.0, 0.0, 5.677]], "supercell_ang": [[-7.48, 12.955, 0.0], [-7.48, -12.955, 0.0], [0.0, 8.637, 17.032]], "lowest_form": ["Sn 0.00 0.00 0.00", "O -1.50 -0.96 0.77", "O 1.01 0.10 1.69", "O -1.04 1.84 -0.36", "O 1.88 0.35 -0.98", "O -0.53 -1.11 -1.89", "O 1.32 -2.06 -0.32", "Ge 2.82 -1.15 -0.54", "Ge 0.24 -2.75 -1.60", "Ge 0.14 0.02 3.20", "Ge -3.19 -0.79 0.36", "Ge -2.40 1.61 -1.65", "O 1.03 3.23 0.81", "O -1.06 1.25 3.09", "O -3.34 0.32 -1.02", "O -1.35 1.24 -2.99", "Ge -0.61 3.53 0.32", "Ge -0.70 -0.28 -3.53", "Ge 2.80 1.84 -1.58", "O 1.59 2.94 -2.09", "O 3.74 -1.19 0.87", "O -0.87 -3.85 -0.91", "O -0.64 -1.41 3.77", "O 0.95 -0.09 -4.00", "O 3.77 2.08 -0.18", "O -3.94 -0.12 1.77", "O 1.18 -3.21 2.81", "O -3.80 -2.32 -0.17", "O 1.17 -3.11 -2.99"], "highest_saddle": ["Sn 0.00 0.00 0.00", "O 1.51 -0.24 1.17", "O -1.50 1.03 -0.68", "O 0.95 0.02 -1.73", "O -1.21 -1.78 0.35", "O -0.63 1.36 1.95", "O 1.33 2.49 0.40", "Ge 0.04 0.05 -3.20", "O 0.90 -3.11 -0.77", "Ge -3.20 0.90 -0.30", "Ge -2.47 -1.49 1.69", "Ge 2.55 -1.59 1.58", "Ge 0.16 2.94 1.71", "O -1.39 -1.06 2.99", "O -1.15 -1.20 -3.05", "Ge -0.72 -3.44 -0.26", "O -3.44 -0.21 1.07", "Ge -0.75 0.46 3.53", "O 3.58 1.21 -0.76", "O 1.56 -2.90 2.11", "Ge 3.04 2.46 0.23", "O 3.58 -1.90 0.21", "O -0.77 1.46 -3.78", "O 0.86 0.21 4.08", "O -0.95 4.06 1.05", "O -3.95 0.25 -1.73", "O 0.98 3.23 -2.69"]}, "notes_on_the_results": {"doubts": ["r²SCAN's barrier changed by -0.35 eV from the smaller supercell to the larger, so it may not be converged in the cell's size."]}, "warnings_in_any_run_including_those_set_aside": {"cutoff_below_recommended": "The cutoff of 420 eV is below the recommended 500 eV.", "neb_end_point": "The first end point is at least 0.017 eV higher than another geometry on the same side of the energy maximum, so the barrier from this end point is underestimated.", "barrier_in_doubt": "The path is highest at an end point, so it has no barrier, to the accuracy of force_tolerance."}, "run_times": ["a first look at one charge, with several r²SCAN relaxations side by side, in our DFT code (73 atoms): 147 s on 16 vCPUs (AMD EPYC).", "a stretch of the search, which is many r²SCAN relaxations and elastic bands, in our DFT code, 6 runs (73 to 244 atoms): 2,850 to 6,328 s each on 16 vCPUs (AMD EPYC).", "r²SCAN single point, in our DFT code, 2 runs (73 atoms): 16 to 22 s each on 16 vCPUs (AMD EPYC).", "r²SCAN single point, at the higher cutoff and on the finer mesh, in our DFT code, 8 runs (244 atoms): 61 to 97 s each on 16 vCPUs (AMD EPYC).", "relaxations in r²SCAN and then in HSE06, in our DFT code, 2 runs (73 atoms): 68 to 69 s each on 16 vCPUs (AMD EPYC).", "elastic bands in r²SCAN and then in HSE06, with their ends' relaxations, in our DFT code, 6 runs (73 atoms): 224 to 471 s each on 16 vCPUs (AMD EPYC).", "HSE06 single point, in our DFT code (73 atoms): 39 s on 16 vCPUs (AMD EPYC).", "r²SCAN single points that test a closed shell against spin-polarised states, in our DFT code, 3 runs (73 to 244 atoms): 45 to 200 s each on 16 vCPUs (AMD EPYC)."]}